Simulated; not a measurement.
{"formula": "LaRhS", "space_group": "P-6m2", "property": "optical response and colour of a metal", "method": {"name": "r²SCAN", "program": "dft", "known_error": "In our tests on 21 metals, its reflectance near 633 nm missed the measured one by 4 percentage points in the median, but by 19 to 28 in copper, TiN and AuAl₂, and in an earlier test by 38 in VN."}, "notes": ["The spectrum is that of independent particles, without local fields or spin–orbit coupling. The free electrons' damping isn't calculated, but taken as 0.1 eV. The transitions between bands are smeared by 0.1 eV, and their lifetimes, which would smooth peaks and dips, are left out.", "A reflectance is a flat surface's at normal incidence, and the colour is that of its mirror reflection in daylight. They and ε are means over polarisations. The film is free-standing and has that mean ε, and the sunlight is AM1.5G. The sphere is far smaller than the wavelength, and a value for a range is a mean over photon energy. The dip is the lowest clear local minimum from 390 to 750 nm, and its place is only rough.", "r²SCAN misplaces the f levels of La, so the transitions from or to them are unreliable."], "caution": "Some of these results are doubtful; see the notes after them.", "values": {"unscreened_plasma_energy_of_free_electrons_eV": null, "polarisation_of_plasmon_and_onset": "none, as they are those of the mean ε", "lowest_plasmon_eV": null, "interband_onset_eV": null, "reflectance_percent": {"450 nm": 40, "550 nm": 47, "633 nm": 47, "650 nm": 48}, "permittivity_at_633_nm": {"ε1": 8.6, "ε2": 14}, "dip_in_reflectance": {"wavelength_nm": 400, "reflectance_percent": 36}, "interband_ε2": {"0.5 eV": 5.2, "0.75 eV": 5.3, "1 eV": 4.5, "1.25 eV": 7.3, "1.5 eV": 20, "2 eV": 13, "3 eV": 12, "5 eV": 8.7}, "colour_CIELAB": {"L*": 74, "a*": -1, "b*": 7, "C*": 7}, "sunlight_absorbed_by_an_opaque_piece_percent": 56, "daylight_through_a_10_nm_film_percent": 30, "width_of_hyperbolic_range_eV": 0.0, "absorption_of_a_small_sphere_in_water_um2_per_um3": {"400 to 700 nm": 13, "700 to 1350 nm": 2.2}, "mean_interband_ε2_from_800_to_2500_nm": 8.1}, "structure": {"cell": {"a": 4.228, "c": 3.849}, "sites": [["La", "1a", 0, 0, 0], ["Rh", "1d", "1/3", "2/3", 0.5], ["S", "1f", "2/3", "1/3", 0.5]], "relaxed_in": "r²SCAN", "starting_structure": "a calculated one from the Alexandria database"}, "ground_state": {"method": "r²SCAN", "program": "dft", "energy_above_hull_meV_per_atom": 112, "magnetic_order": "none"}, "notes_on_the_results": {"notes": ["In this method it is a semimetal, whose few free carriers depend on how the Fermi level is smeared. Their plasma energy comes out about 1.3 eV (1.5 across c and 0.9 along c), which is too rough to count as a value, and the plasmon gets none either.", "Up to 8 eV, the mean ε₂ of the transitions between bands has a local peak of 22 at 1.6 eV. It is already over 1 at 0.3 eV, the lowest energy that is looked at, so no onset is given.", "At 633 nm, by axis, ε is 16 + 12i across c and −5.5 + 18i along c. Depending on the polarisation, it reflects 42% across c and 59% along c, a contrast of 17 points.", "The absorption of a small sphere of it in water has no strong, clear peak between 0.5 and 5 eV, but rises to 48 μm² per μm³ by 5 eV. The sphere's plasmon needs ε₁ near −3.5 and a small ε₂.", "From 1.72 eV to 2.56 eV, ε₁ is negative for one polarisation and positive for another, and that is the widest of several such stretches. But to count as hyperbolic it has to be larger in size than ε₂ in both, and no such range is 0.05 eV wide. Within that stretch it comes nearest at 1.96 eV, where ε is 16 + 12i across c and −5.5 + 18i along c.", "The remaining notes are on the crystal's structure and ground state.", "The crystal's relaxation began in space group P3m1 with 3 atoms in the primitive cell, and ended within 0.03 Å of the higher symmetry of space group P-6m2."]}, "run_times": {"this_property": ["r²SCAN single point with independent-particle optics (3 atoms, 1,100 k-points, 53 bands, k·p interpolation between the k-points): 40 s on 4 vCPUs (Intel Xeon)."]}}